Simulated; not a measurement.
{"formula": "InI", "space_group": "Cmcm", "property": "infrared spectrum", "method": {"name": "r²SCAN+rVV10, from the harmonic vibrations at Γ and the Born charges, with the response to a field in r²SCAN", "program": "dft", "known_error": "In our tests of r²SCAN on 200 measured infrared and Raman lines of 41 crystals, half of the frequencies were within 1.6% and nine in ten within 7%, soft ones worst, but no intensity was compared with a measurement."}, "notes": ["By symmetry, the optical modes are 2Ag + 2B1g + 2B3g, seen in Raman spectra alone; and B1u + B2u + B3u, seen in infrared spectra alone.", "The lines are at their harmonic, transverse frequencies. Stability away from Γ wasn't calculated. Intensities are areas, averaged over directions and for a mole of the formula as it's written. A relative one has the largest as 100, and is null where symmetry forbids the line. Brackets give the direction of the field that is absorbed. Only the main shares of the kinetic energy are given.", "The values leave out spin–orbit coupling.", "The remaining notes are on the crystal's structure and ground state.", "The gap of a halide in r²SCAN+rVV10 is typically 25 to 35% too narrow, by our tests."], "caution": "Some of these results are doubtful; see the notes after them.", "values": {"infrared_active_lines": 3, "strongest_line_cm-1": 58, "its_intensity_km_per_mol": 113, "total_intensity_km_per_mol": 331, "highest_polar_longitudinal_frequency_cm-1": 111, "lines": [{"frequency_cm-1": 20, "symmetry": "B1g", "relative_intensity": null, "raman_active": true, "kinetic_energy": "In 97%"}, {"frequency_cm-1": 38, "symmetry": "B1u (∥ c)", "relative_intensity": 97, "raman_active": false, "kinetic_energy": "In 53%, I 47%"}, {"frequency_cm-1": 43, "symmetry": "B3g", "relative_intensity": null, "raman_active": true, "kinetic_energy": "In 74%, I 26%"}, {"frequency_cm-1": 50, "symmetry": "B3u (∥ a)", "relative_intensity": 96, "raman_active": false, "kinetic_energy": "In 53%, I 47%"}, {"frequency_cm-1": 58, "symmetry": "B2u (∥ b)", "relative_intensity": 100, "raman_active": false, "kinetic_energy": "In 53%, I 47%"}, {"frequency_cm-1": 59, "symmetry": "Ag", "relative_intensity": null, "raman_active": true, "kinetic_energy": "In 52%, I 48%"}, {"frequency_cm-1": 68, "symmetry": "B3g", "relative_intensity": null, "raman_active": true, "kinetic_energy": "I 74%, In 26%"}, {"frequency_cm-1": 69, "symmetry": "B1g", "relative_intensity": null, "raman_active": true, "kinetic_energy": "I 97%"}, {"frequency_cm-1": 89, "symmetry": "Ag", "relative_intensity": null, "raman_active": true, "kinetic_energy": "I 52%, In 48%"}]}, "structure": {"cell": {"a": 4.83, "b": 12.651, "c": 4.713}, "sites": [["In", "4c", 0, 0.0995, 0.25], ["I", "4c", 0, 0.353, 0.25]], "relaxed_in": "r²SCAN+rVV10", "starting_structure": "a measured one from the Crystallography Open Database"}, "ground_state": {"method": "r²SCAN+rVV10", "program": "dft", "energy_above_hull_meV_per_atom": 0, "magnetic_order": "none"}, "notes_on_the_results": {"notes": ["The second strongest line, at 38 cm⁻¹, is 97% as strong as the strongest, so a small error could make them change places.", "The Born charges, as means over directions and each element's atoms, are 2.61 for In and −2.61 for I.", "The remaining notes are on the crystal's structure and ground state.", "Learned potentials relaxed some other structures of this formula and put them higher, and DFT didn't calculate them, so one may still be lower."]}, "run_times": {"this_property": ["r²SCAN+rVV10 finite-difference Γ-point phonons with their ground state (4 atoms, 160 k-points): 14 s on 16 vCPUs (AMD EPYC).", "r²SCAN DFPT permittivity and Born charges with their ground state (4 atoms, 160 k-points, 720-point k-mesh for the density and further k-points of its own for the field's response): 2.4 min on 4 vCPUs (AMD EPYC).", "Together these used 13 vCPU-minutes."]}}